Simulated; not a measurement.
{"material": "amorphous Ni₇₀W₂₁P₉", "family": "amorphous metals", "design": {"base": "Ni", "second": "P", "second_percent": 9, "third": "W", "third_percent": 21, "fourth": null, "fourth_percent": 0}, "nominal_atomic_percent": {"Ni": 70.0, "P": 9.0, "W": 21.0}, "method": "The learned potential PET-MAD-S 1.6 cooled 6 melts of about 100 atoms (starting temperature 2100 to 2300 K) at 23 to 25 K/ps, with its pressure corrected to DFT's, to 45% of their starting temperature, and then to 300 K in a few ps. r²SCAN then relaxed each glass's atoms and volume at 0 K. So fast a quench leaves more disorder than a real glass has, and the composition may really crystallise or unmix. VASP then calculated the cells in r²SCAN at one k-point, with collinear spin from a ferromagnetic start in those of over 70% Ni. A cell counts as relaxed if no force is over 0.15 eV/Å. For the moduli, our DFT code relaxed the atoms of each cell further, to a tolerance of 0.01 eV/Å, in r²SCAN at one k-point, at VASP's volume and with spin treated as in VASP. In the cells that gave moduli, no atom moved by more than 0.05 Å. Our DFT code then relaxed the atoms again under each of six strains, at ±1%. A cell gives no moduli if an atom then moves by over 0.15 Å. The cells that stay elastic may be stiffer than the others. One k-point is coarse for a metal, so a finer mesh could move the moduli either way. The moduli are Voigt's averages, an upper bound. Neighbours are counted within the mean of their solid-angle shells (but within 0.4 Å of the sum of their covalent radii for a pair of B or P with B, Si, P or Ge), and their means are over the atoms. The mean bond length averages each kind of bond's median. The formation energy is from the elements' crystals and molecules, whose runs had their own cutoff and k-meshes, with no correction.", "check_against_measurements": {"summary": "Against measurements on amorphous metals, this method's mean error, and its root-mean-square error in a change, were: density 3% high and 9% (31 cases); Young's modulus 9% low and 17% (58 cases, and 2 with no value). Over amorphous materials of all sorts, they were 1% high and 2% for 50 bond lengths, and 1% high and 13% for 53 coordination numbers. No formation energy or thermal conductivity was compared. Magnetisations were compared almost only for alloys rich in Fe, Co and Ni. The spins start parallel, so a dilute alloy can keep a moment here and really be no ferromagnet, as Co₄₅Y₅₅ did, with 0.12 T. Moduli for which DFT relaxed the atoms under strain, as here, weren't compared with measurements. In those that were, a learned potential proposed how the atoms shift, which relaxes them less fully, and so gives stiffer values. So this record's method is probably further below measured moduli, on average, than that comparison shows.", "properties": {"density": {"bar": "missed, with an error in a change of 9%, against a bar of 5.5% and 80% for predicting no change", "least_change_taken_as_resolved": "10%"}, "Young's modulus": {"bar": "unchecked", "least_change_taken_as_resolved": "22%"}}}, "density_g_per_cm3": {"mean": 11.655, "standard_error": 0.05, "cells": 6}, "youngs_modulus_gpa": {"mean": 145.746, "standard_error": 4.857, "cells": 4}, "mean_coordination": {"mean": 12.087, "standard_error": 0.06, "cells": 6}, "mean_bond_length_angstrom": {"mean": 2.536, "standard_error": 0.002, "cells": 6}, "formation_energy_ev_per_atom": {"mean": -0.019, "standard_error": 0.005, "cells": 6}, "reuss_lower_bound_on_youngs_modulus_gpa": 134.413, "neighbours": {"Ni": {"Ni": {"number": 7.833, "median_distance_angstrom": 2.513}, "P": {"number": 1.036, "median_distance_angstrom": 2.279}, "W": {"number": 3.102, "median_distance_angstrom": 2.613}}, "P": {"Ni": {"number": 8.056, "median_distance_angstrom": 2.279}, "W": {"number": 1.852, "median_distance_angstrom": 2.601}}, "W": {"Ni": {"number": 10.341, "median_distance_angstrom": 2.613}, "P": {"number": 0.794, "median_distance_angstrom": 2.601}, "W": {"number": 2.27, "median_distance_angstrom": 2.847}}}, "notes_on_the_results": {"remarks": ["Cell 2 gave no elastic constants. An atom moved by over 0.15 Å under a strain of 1%, which doesn't count as elastic.", "Cell 6 gave no elastic constants. An atom moved by over 0.15 Å under a strain of 1%, which doesn't count as elastic."]}, "run_times": ["tight r²SCAN relaxation in our DFT code, 6 runs (98 to 102 atoms): 30 to 176 s each on 16 vCPUs (AMD EPYC, Intel Xeon).", "r²SCAN relaxations in our DFT code at a strain of each sign, 31 runs (98 to 102 atoms): 49 to 387 s each on 16 vCPUs (AMD EPYC, Intel Xeon)."]}